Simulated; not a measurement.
{"material": "amorphous Si₈₀P₂₀ oxide", "family": "silicate glasses and oxynitrides", "design": {"base": "Si", "second": "P", "second_percent": 20, "third": null, "third_percent": 0, "fourth": null, "fourth_percent": 0, "nitrogen": 0}, "nominal_atomic_percent": {"O": 67.74, "P": 6.45, "Si": 25.81}, "method": "One cell of this glass, which learned potentials quenched from the melt and DFT then relaxed. One cell's values scatter about the glass's. Springs kept the hot anions from pairing. So fast a quench leaves more disorder than a real glass has, and the composition may really crystallise or unmix. VASP then calculated the cells in r²SCAN+rVV10 at one k-point, without spin. A cell counts as relaxed if no force is over 0.15 eV/Å. A learned potential proposes how the ions follow a strain or a field, and directions in which it slides are pinned. That can leave one cell's modulus a fifth too high. The moduli are Voigt's averages, an upper bound. Neighbours are counted within 1.32 times the cation's usual distance to its three nearest anions, and their means are over the cations. The mean bond length averages each kind of bond's median. The formation energy is from the elements' crystals and molecules, whose runs had their own cutoff and k-meshes, with no correction. The electrons' responses are plain r²SCAN's. The spectrum is of independent electrons on a finer mesh, with the empty bands raised by HSE06's shift. Tauc's line is fitted where α is 30,000 to 200,000 per cm, and no gap is given where it ends well below the cells' lowest transitions. The index is at 633 nm, from ε∞ in a finite field, with that spectrum's dispersion.", "check_against_measurements": {"summary": "Against measurements on dense films and bulk glasses of oxides and oxynitrides, this method's mean error, and its root-mean-square error in a change, were: density 1% low and 5% (45 cases); Young's modulus 18% low and 21% (29 cases); index 1% high and 3% (34 cases); dielectric constant κ 3% low and 37% (76 cases); Tauc gap 13% low and 23% (31 cases, and 1 with no value). Over amorphous materials of all sorts, they were 1% high and 2% for 50 bond lengths, and 1% high and 13% for 53 coordination numbers. No formation energy or thermal conductivity was compared.", "properties": {"density": {"bar": "met", "least_change_taken_as_resolved": "12%"}, "Young's modulus": {"bar": "missed, with an error in a change of 21% (23% among films), against a bar of 11% and 64% for predicting no change", "least_change_taken_as_resolved": "26%"}, "refractive index": {"bar": "missed, with an error in a change of 4.1% among films, against a bar of 3.5% and 19% for predicting no change", "least_change_taken_as_resolved": "7%"}, "dielectric constant κ": {"bar": "missed, with an error in a change of 37% (45% among films), against a bar of 15% and 90% for predicting no change", "least_change_taken_as_resolved": "57%"}, "Tauc gap": {"bar": "missed, with an error in a change of 23%, against a bar of 9% and 39% for predicting no change", "least_change_taken_as_resolved": "26%"}, "mean bond length": {"bar": "missed, with an error in a change of 2.7% among films, against a bar of 2% and 22% for predicting no change", "least_change_taken_as_resolved": "4%"}, "mean coordination number": {"bar": "missed, with an error in a change of 13% (15% among films), against a bar of 10% and 69% for predicting no change", "least_change_taken_as_resolved": "17%"}}}, "atoms_in_the_cell": {"O": 67, "P": 6, "Si": 26}, "density_g_per_cm3": 2.35, "youngs_modulus_gpa": 68.925, "mean_coordination": 4.0, "mean_bond_length_angstrom": 1.606, "formation_energy_ev_per_atom": -2.848, "bulk_modulus_gpa": 36.856, "shear_modulus_gpa": 29.001, "failures": [], "structure_from_the_learned_potential": {"cubic_cell_side_angstrom": 11.206, "positions_angstrom": {"O": [[9.261, 8.12, 10.105], [3.31, 9.025, 0.448], [5.783, 9.314, 7.372], [10.104, 7.744, 1.282], [9.783, 8.709, 7.448], [9.424, 0.105, 7.218], [10.786, 9.99, 5.374], [1.878, 8.271, 8.374], [8.364, 5.136, 1.616], [8.879, 1.888, 8.831], [7.508, 4.197, 3.96], [11.194, 1.081, 2.061], [3.298, 10.316, 7.523], [2.095, 3.357, 0.291], [4.606, 2.007, 9.382], [10.083, 3.3, 1.039], [5.696, 8.705, 1.703], [3.082, 4.064, 4.915], [0.042, 9.005, 2.966], [4.559, 2.076, 4.166], [8.221, 3.842, 10.411], [7.466, 7.301, 7.839], [7.02, 1.746, 4.873], [3.392, 8.602, 2.976], [4.779, 4.566, 8.508], [0.242, 6.121, 8.316], [6.989, 0.508, 7.883], [4.407, 11.184, 10.934], [6.209, 6.272, 11.034], [1.509, 10.895, 3.789], [10.013, 5.641, 10.903], [0.629, 10.446, 7.739], [6.703, 8.866, 9.715], [4.205, 8.909, 5.449], [2.075, 10.488, 9.897], [8.695, 10.666, 9.502], [9.756, 7.188, 3.648], [8.758, 1.062, 1.054], [7.98, 9.585, 0.607], [3.58, 3.852, 2.356], [0.787, 6.566, 2.578], [8.188, 8.083, 5.504], [2.678, 6.058, 9.461], [9.213, 2.217, 3.37], [4.336, 2.188, 0.75], [6.446, 1.344, 11.029], [2.083, 2.069, 3.272], [9.76, 4.312, 8.363], [7.211, 6.707, 3.467], [9.556, 6.171, 6.736], [4.882, 7.196, 8.565], [0.171, 4.425, 6.397], [3.143, 5.883, 6.954], [0.608, 7.453, 10.488], [6.546, 11.127, 2.081], [6.887, 2.44, 2.247], [2.268, 0.143, 1.28], [5.813, 5.101, 2.067], [5.373, 4.97, 6.03], [7.911, 9.161, 3.154], [5.237, 2.523, 6.712], [4.357, 4.569, 0.136], [3.683, 6.544, 4.515], [4.114, 6.7, 1.267], [7.217, 3.844, 7.864], [1.712, 8.477, 4.949], [5.074, 0.093, 5.771]], "P": [[3.423, 3.498, 0.85], [4.919, 1.425, 10.667], [8.372, 0.486, 8.329], [10.893, 7.519, 2.613], [10.615, 5.182, 7.37], [5.229, 5.732, 0.762]], "Si": [[8.445, 3.478, 8.845], [10.478, 10.092, 6.957], [4.145, 8.291, 1.605], [10.294, 7.217, 10.96], [3.31, 2.994, 3.737], [7.014, 9.597, 1.886], [7.269, 5.265, 2.778], [2.002, 9.885, 8.387], [2.93, 10.537, 0.052], [8.755, 7.57, 6.918], [9.163, 4.461, 0.385], [6.172, 8.131, 8.378], [4.58, 10.001, 6.567], [8.268, 7.811, 3.941], [9.861, 1.937, 1.887], [3.825, 5.342, 5.583], [1.478, 0.754, 2.568], [5.685, 3.946, 7.31], [7.669, 2.611, 3.682], [8.151, 9.294, 10.252], [3.233, 8.09, 4.495], [0.734, 9.601, 4.318], [7.165, 1.178, 1.283], [5.484, 1.595, 5.425], [3.901, 5.917, 8.403], [1.369, 6.954, 9.153]]}}, "structure_relaxed_by_dft": {"cubic_cell_side_angstrom": 11.199, "positions_angstrom": {"O": [[9.253, 8.13, 10.104], [3.333, 9.028, 0.427], [5.775, 9.295, 7.375], [10.079, 7.72, 1.295], [9.763, 8.697, 7.446], [9.407, 0.095, 7.214], [10.767, 9.964, 5.36], [1.882, 8.26, 8.372], [8.352, 5.13, 1.609], [8.865, 1.882, 8.811], [7.487, 4.207, 3.962], [11.198, 1.084, 2.059], [3.293, 10.303, 7.504], [2.102, 3.306, 0.312], [4.635, 2.053, 9.385], [10.093, 3.309, 1.036], [5.703, 8.698, 1.703], [3.074, 4.06, 4.919], [0.051, 8.976, 2.955], [4.58, 2.087, 4.17], [8.226, 3.834, 10.4], [7.449, 7.285, 7.861], [7.036, 1.744, 4.876], [3.388, 8.591, 2.961], [4.778, 4.572, 8.503], [0.219, 6.139, 8.313], [6.977, 0.5, 7.872], [4.402, 0.0, 10.893], [6.202, 6.233, 11.003], [1.508, 10.874, 3.778], [10.001, 5.645, 10.884], [0.621, 10.423, 7.725], [6.689, 8.866, 9.73], [4.213, 8.906, 5.431], [2.07, 10.486, 9.88], [8.678, 10.669, 9.495], [9.737, 7.195, 3.663], [8.76, 1.069, 1.06], [7.979, 9.601, 0.617], [3.592, 3.839, 2.36], [0.755, 6.53, 2.587], [8.151, 8.062, 5.515], [2.658, 6.035, 9.464], [9.217, 2.236, 3.366], [4.362, 2.188, 0.755], [6.455, 1.336, 11.02], [2.104, 2.051, 3.276], [9.772, 4.296, 8.338], [7.195, 6.718, 3.441], [9.533, 6.158, 6.742], [4.857, 7.201, 8.597], [0.189, 4.462, 6.381], [3.144, 5.89, 6.952], [0.605, 7.458, 10.493], [6.533, 11.135, 2.086], [6.889, 2.453, 2.245], [2.281, 0.142, 1.272], [5.8, 5.1, 2.055], [5.371, 4.969, 6.026], [7.908, 9.175, 3.168], [5.251, 2.521, 6.715], [4.334, 4.562, 0.141], [3.69, 6.538, 4.508], [4.12, 6.701, 1.241], [7.22, 3.852, 7.858], [1.714, 8.462, 4.948], [5.079, 0.09, 5.765]], "P": [[3.429, 3.478, 0.861], [4.934, 1.439, 10.655], [8.358, 0.484, 8.319], [10.869, 7.494, 2.621], [10.611, 5.19, 7.361], [5.222, 5.719, 0.747]], "Si": [[8.451, 3.477, 8.831], [10.46, 10.076, 6.944], [4.151, 8.289, 1.593], [10.28, 7.221, 10.959], [3.317, 2.989, 3.745], [7.011, 9.605, 1.897], [7.255, 5.268, 2.768], [1.999, 9.876, 8.372], [2.936, 10.538, 0.036], [8.73, 7.555, 6.927], [9.162, 4.462, 0.38], [6.156, 8.122, 8.397], [4.585, 9.99, 6.558], [8.246, 7.815, 3.949], [9.869, 1.948, 1.886], [3.821, 5.341, 5.582], [1.488, 0.747, 2.563], [5.686, 3.947, 7.311], [7.672, 2.621, 3.685], [8.141, 9.303, 10.256], [3.236, 8.083, 4.484], [0.732, 9.581, 4.31], [7.167, 1.187, 1.287], [5.499, 1.591, 5.429], [3.888, 5.916, 8.409], [1.359, 6.949, 9.156]]}}, "run_times": ["melt and quench on the learned potential PET-MAD-S 1.6, 4 runs (96 to 103 atoms): 3,487 to 7,822 s each on 4 vCPUs (AMD EPYC, Intel Xeon).", "r²SCAN+rVV10 relaxation in VASP, 6 runs (96 to 103 atoms): 366 to 611 s each on 16 vCPUs (AMD EPYC, Intel Xeon).", "r²SCAN response to a field in VASP, 4 runs (96 to 99 atoms): 1,470 to 1,872 s each on 16 vCPUs (AMD EPYC).", "r²SCAN response to a field in VASP (again, by damped steps, as the Born charges had missed their sum rule), 2 runs (96 to 99 atoms): 2,274 to 2,673 s each on 16 vCPUs (AMD EPYC).", "r²SCAN+rVV10 force constants in VASP, 4 runs (96 to 99 atoms): 556 to 761 s each on 16 vCPUs (AMD EPYC, Intel Xeon).", "r²SCAN+rVV10 elastic constants in VASP, 6 runs (96 to 103 atoms): 757 to 1,078 s each on 16 vCPUs (AMD EPYC, Intel Xeon).", "HSE06 levels in VASP, 4 runs (96 to 99 atoms): 127 to 220 s each on 16 vCPUs (AMD EPYC, Intel Xeon).", "r²SCAN optical spectrum in VASP, 4 runs (96 to 99 atoms): 426 to 632 s each on 16 vCPUs (AMD EPYC, Intel Xeon).", "melt and quench on the learned potential PET-MAD-S 1.6 (with VASP's single points, to correct its pressure), 2 runs (96 atoms): 4,314 to 6,016 s each on 4 vCPUs (AMD EPYC)."]}